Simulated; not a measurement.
{"formula": "InCrSe3", "space_group": "Pnma", "property": "lattice thermal conductivity", "of": {"temperature_K": 300}, "method": {"name": "the phonons' Boltzmann equation with three-phonon, four-phonon and isotope scattering but none by spins, and wave-like tunnelling between branches, on forces from r²SCAN+rVV10", "program": "The DFT code, phono3py 4.13 and FourPhonon 1.3, with our own scripts for the force constants", "known_error": "In our test of r²SCAN near 300 K on 44 crystals that are bonded in three dimensions, it lay typically 13% above single crystals' measured values and 50% above polycrystals', and one in ten was off by a factor of 2. None of those was a metal or a magnet, or held hydrogen."}, "notes": ["The crystal is taken as perfectly ordered, and any mixing of its elements on one kind of site, as in a solid solution, would usually lower the conductivity, and greatly if their masses differ widely.", "The conductivity is a mean over directions, for the perfect lattice as it is at 0 K, whether or not that survives to this temperature.", "The force constants were fitted to the forces in 70 randomly displaced supercells, with Born charges found by perturbation theory with PBEsol+U, on the crystal as relaxed in that, with a U of 2.8 eV on Cr.", "The forces are those of the antiferromagnetic state that was calculated, at 0 K. Heat that the spins carry is left out, and so is their scattering of phonons. That scattering would lower the lattice's part, above all where the spins are disordered. In our test at 300 K, MnF₂, MnO and MnTe, and NiO and Fe₂O₃ with a U, came out at 0.7 to 1.4 times their measured conductivities, but Cr₂O₃ at 3.4 times.", "The strongest bonds set the cubic forces' share, which says little of a loosely held atom.", "The carriers' medians are weighted by the heat that each mode carries, and that of the free path needn't be the product of the other two. These medians follow whichever modes still carry the heat, so more scattering can raise them.", "The carriers' speed along a direction is only its part that way, and the figures that name no direction are of the mean.", "Branches are counted from the lowest at each wavevector.", "The phonons' mesh has 325 wavevectors, and a listed mode's share of the heat is that of all its equivalent wavevectors together. The modes nearest Γ also stand for the longer waves that the mesh misses, so their shares, and those of the lowest frequencies, depend on the mesh.", "Tunnelling between branches is in the conductivity, and is left out of the shares of the heat and of the medians.", "An element's sites are numbered in the order in which the structure lists them.", "The heat capacity and the diffusivity too are the vibrations' alone.", "Wavevectors q are in the reciprocal axes of the conventional cell.", "The remaining notes are on the crystal's structure and ground state.", "Without a U, the gap in r²SCAN+rVV10 of a compound with moments on an open d shell can be several times too narrow.", "r²SCAN+rVV10 can choose the wrong magnetic order, or give one to a crystal that really has none."], "structure": {"cell": {"a": 10.581, "b": 3.862, "c": 12.696}, "sites": [["In", "4c", 0.2238, 0.25, 0.1985], ["Cr", "4c", 0.4099, 0.25, 0.8911], ["Se", "4c", 0.2514, 0.25, 0.4004], ["Se", "4c", 0.4359, 0.25, 0.6861], ["Se", "4c", 0.4304, 0.25, 0.0911]], "relaxed_in": "r²SCAN+rVV10", "starting_structure": "a calculated one from the Alexandria database"}, "values": {"conductivity_W_per_m_K": 5.9, "conductivity_by_axis_W_per_m_K": {"a": 3.1, "b": 12, "c": 2.9}, "isotopically_pure_conductivity_W_per_m_K": 6.0, "conductivity_in_100_nm_grains_W_per_m_K": 3.2, "conductivity_by_axis_within_one_100_nm_grain_W_per_m_K": {"a": 1.3, "b": 7.0, "c": 1.4}, "frequency_below_which_heat_is_carried_in_100_nm_grains_cm-1": {"50%": 51, "90%": 91}, "percent_of_heat_by_the_lowest_three_branches_in_100_nm_grains": 28, "lattice_thermal_diffusivity_mm2_per_s": 3.9, "isochoric_heat_capacity_MJ_per_m3_K": 1.51, "heat_carriers": {"median_free_path_nm": 64, "median_speed_km_per_s": 1.7, "median_lifetime_ps": 37, "percent_of_heat_capacity_that_carries_half_the_heat": 1.6}, "heat_carriers_along_the_best_direction": {"median_speed_km_per_s": 1.5, "median_lifetime_ps": 26, "percent_of_heat_capacity_that_carries_half_the_heat": 1.8}, "heat_carriers_along_the_worst_direction": {"median_speed_km_per_s": 1.3, "median_lifetime_ps": 79, "percent_of_heat_capacity_that_carries_half_the_heat": 0.23}, "frequency_below_which_heat_is_carried_cm-1": {"50%": 32, "90%": 80}, "percent_of_heat_by_frequency_cm-1": {"0 to 20": 24, "20 to 30": 20, "30 to 40": 15, "40 to 50": 6, "50 to 60": 11, "60 to 70": 9, "70 to 80": 6, "80 to 90": 3, "90 to 100": 2, "over 100": 5}, "percent_of_heat_by_branch": {"1": 19, "2": 17, "3": 6, "4": 15, "5": 6, "6": 4, "7 to 60": 33}, "modes_that_carry_the_most_heat": [{"branch": 4, "at": "q = (0, 1/13, 0)", "equivalent_wavevectors": 2, "frequency_cm-1": 28, "speed_km_per_s": 3.9, "lifetime_ps": 110, "percent_of_heat": 3.3}, {"branch": 4, "at": "q = (0, 1/13, 1/5)", "equivalent_wavevectors": 4, "frequency_cm-1": 30, "speed_km_per_s": 3.5, "lifetime_ps": 90, "percent_of_heat": 3.1}, {"branch": 2, "at": "q = (0, 0, 1/5)", "equivalent_wavevectors": 2, "frequency_cm-1": 11, "speed_km_per_s": 1.9, "lifetime_ps": 540, "percent_of_heat": 2.6}, {"branch": 2, "at": "q = (1/5, 0, 0)", "equivalent_wavevectors": 2, "frequency_cm-1": 13, "speed_km_per_s": 2.0, "lifetime_ps": 320, "percent_of_heat": 2.3}, {"branch": 4, "at": "q = (1/5, 1/13, 0)", "equivalent_wavevectors": 4, "frequency_cm-1": 31, "speed_km_per_s": 3.2, "lifetime_ps": 74, "percent_of_heat": 2.3}, {"branch": 1, "at": "q = (1/5, 1/13, 1/5)", "equivalent_wavevectors": 8, "frequency_cm-1": 14, "speed_km_per_s": 1.6, "lifetime_ps": 130, "percent_of_heat": 1.7}, {"branch": 1, "at": "q = (0, 1/13, 0)", "equivalent_wavevectors": 2, "frequency_cm-1": 10, "speed_km_per_s": 1.9, "lifetime_ps": 260, "percent_of_heat": 1.7}, {"branch": 4, "at": "q = (1/5, 1/13, 1/5)", "equivalent_wavevectors": 8, "frequency_cm-1": 32, "speed_km_per_s": 2.5, "lifetime_ps": 53, "percent_of_heat": 1.6}], "heat_capacity_weighted_anharmonic_linewidth_percent_of_frequency": 1.1, "cubic_forces_at_classical_thermal_displacements_percent_of_harmonic": 18, "four_phonon_percent_of_heat_carrying_phonons_scattering": 9, "tunnelling_percent_of_conductivity": 2}, "ground_state": {"method": "r²SCAN+rVV10", "program": "dft", "energy_above_hull_meV_per_atom": 31, "magnetic_order": "antiferromagnetic"}, "notes_on_the_results": {"notes": ["The conductivity would be 11% higher without four-phonon scattering, and 6% lower in the relaxation-time approximation.", "Our own correction for the longest sound waves, which phono3py's mesh samples poorly, gives 12% of the conductivity.", "The grains' walls are taken to scatter every phonon. The conductivity in grains includes 0.10 W/(m K) of tunnelling, which was calculated again with the walls' scattering added to the modes' widths. The values by axis within one grain include tunnelling.", "By the fitted force constants, the lowest optical mode at Γ is 21 cm⁻¹, with 48% of its kinetic energy on Se (23% on Se2 and 20% on Se1) and 46% on In; and the lowest mode of the waves that double the cell, at q = (0, 0, 1/2), is 19 cm⁻¹, moving the atoms mostly along b, with 58% of its kinetic energy on Se (20% on Se1 and 19% on Se2), 29% on In and 13% on Cr. Under 40 cm⁻¹ the fit can be off by tens of cm⁻¹, and can hide a weak instability. A mode can be low because its atoms are heavy, so these shares needn't show which atom is held most loosely.", "A separate calculation of its harmonic spectrum, by frozen waves, found no imaginary mode at its own wavevectors."]}, "run_times": {"this_property": ["Drawing of randomly displaced supercells: 2 s on 4 vCPUs (AMD EPYC).", "r²SCAN+rVV10 single point, 74 runs (spin-polarised): from 27 s (60 atoms, 5 k-points) to 3.6 min (100 atoms, 12 k-points) on 16 vCPUs, summing to 1.7 h.", "PBEsol+U single point (20 atoms, 20 k-points, spin-polarised): 22 s on 4 vCPUs (AMD EPYC).", "PBEsol+U single point, 2 runs (20 atoms, spin-polarised): 18 s (84 k-points) and 24 s (96 k-points) on 16 vCPUs (AMD EPYC).", "PBEsol+U relaxation (20 atoms, 40 k-points, spin-polarised, 5 steps): 33 s on 16 vCPUs (AMD EPYC).", "PBEsol+U single point with band energies, 4 runs (20 atoms, 84 k-points, spin-polarised): from 25 s (bands at 6 k-points) to 57 s (bands at 101 k-points) on 16 vCPUs (AMD EPYC), summing to 2.7 min.", "PBEsol+U DFPT permittivity and Born charges with their ground state (20 atoms, 48 k-points, further k-points of its own for the field's response, spin-polarised): 4.4 min on 16 vCPUs (AMD EPYC).", "phono3py and FourPhonon, phonon Boltzmann transport with three-phonon scattering and randomly sampled four-phonon processes, after a fit of force constants to given forces (20 atoms, 325 three-phonon q-points): 3.5 min on 16 vCPUs (AMD EPYC).", "Together these used 30 vCPU-hours."]}}